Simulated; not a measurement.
{"material": "amorphous Hf oxynitride with 48% N", "nominal_atomic_percent": {"Hf": 38.27, "N": 29.63, "O": 32.1}, "how_its_cells_were_made": "The learned potential PET-MAD-S 1.6 cooled 6 melts of about 102 atoms (starting temperature 4400 to 4500 K) at 97 to 300 K/ps, with its pressure corrected to DFT's, to 45% of their starting temperature, and then to 300 K in a few ps. VASP, in r²SCAN+rVV10 without spin, then relaxed each glass's atoms and volume at 0 K. Springs kept the hot anions from pairing. So fast a quench leaves more disorder than a real glass has, and the composition may really crystallise or unmix.", "cell": "Number 2 of 6. One cell's values scatter about the glass's.", "atoms_in_the_cell": {"Hf": 39, "N": 30, "O": 33}, "structure": {"method": "A learned potential's quench, last relaxed in r²SCAN+rVV10 by our DFT code.", "cubic_cell_side_angstrom": 10.834, "positions_angstrom": {"Hf": [[7.28, 1.64, 7.31], [5.13, 0.57, 4.96], [0.4, 1.2, 7.46], [2.32, 8.67, 2.78], [5.27, 4.53, 6.26], [2.42, 3.35, 8.33], [10.5, 4.36, 8.7], [5.44, 6.1, 0.71], [8.41, 7.23, 0.46], [3.52, 5.71, 3.32], [3.65, 9.09, 10.54], [7.57, 5.86, 3.37], [2.27, 2.86, 5.15], [7.4, 9.16, 5.22], [8.53, 4.16, 0.79], [3.43, 6.16, 9.22], [0.23, 5.61, 3.12], [5.52, 3.27, 3.43], [2.77, 3.64, 0.55], [5.48, 8.95, 2.36], [9.53, 0.47, 5.09], [6.41, 0.14, 10.07], [4.21, 8.37, 5.94], [1.96, 10.7, 5.2], [0.82, 6.32, 0.13], [10.05, 9.44, 2.48], [7.78, 1.1, 2.53], [3.74, 0.48, 8.21], [1.45, 8.66, 7.86], [2.18, 5.91, 6.31], [9.34, 6.72, 6.35], [9.03, 9.43, 8.42], [6.21, 7.9, 8.64], [10.06, 3.48, 5.54], [3.62, 0.87, 2.08], [7.55, 5.04, 8.55], [0.67, 9.75, 10.63], [9.47, 1.45, 10.31], [0.22, 1.73, 2.68]], "N": [[0.46, 10.52, 3.62], [5.08, 10.33, 0.85], [2.21, 9.92, 1.16], [7.24, 5.65, 10.58], [8.06, 0.41, 8.83], [8.36, 10.06, 3.48], [0.92, 4.12, 6.78], [7.16, 0.29, 5.8], [4.86, 7.42, 10.1], [9.22, 5.76, 1.93], [9.3, 1.92, 6.77], [2.1, 7.62, 10.18], [10.16, 0.17, 1.09], [9.14, 4.89, 7.22], [9.15, 1.98, 3.77], [3.84, 4.09, 4.52], [3.56, 4.73, 7.46], [0.5, 1.64, 5.29], [2.45, 1.74, 7.06], [2.35, 10.13, 9.17], [3.97, 7.56, 2.1], [1.77, 5.27, 1.71], [7.03, 7.52, 1.95], [1.59, 4.88, 9.66], [3.87, 10.4, 6.36], [5.85, 1.19, 3.1], [4.23, 4.84, 10.64], [3.12, 1.37, 4.13], [3.11, 7.46, 7.45], [0.61, 10.16, 6.72]], "O": [[3.8, 10.04, 3.26], [5.6, 9.08, 4.38], [1.78, 6.07, 4.36], [8.21, 7.24, 8.1], [5.42, 2.41, 5.69], [10.48, 0.06, 9.21], [8.69, 3.43, 9.61], [10.25, 8.23, 0.65], [1.89, 1.94, 1.56], [0.44, 7.72, 2.88], [7.32, 3.57, 2.25], [10.65, 8.46, 9.03], [3.12, 2.25, 9.83], [0.28, 2.48, 9.14], [7.6, 1.33, 0.49], [5.48, 5.33, 2.67], [2.42, 8.67, 4.88], [6.7, 4.59, 4.74], [0.46, 7.0, 6.78], [5.56, 1.35, 8.72], [7.92, 7.18, 4.85], [4.2, 2.94, 1.87], [0.66, 3.63, 3.78], [6.61, 3.6, 7.57], [9.64, 5.38, 4.65], [5.09, 9.71, 9.01], [5.9, 6.02, 7.8], [9.85, 5.74, 10.1], [9.06, 9.0, 6.44], [10.01, 2.83, 1.09], [6.09, 8.54, 6.78], [4.26, 6.46, 5.17], [7.61, 8.86, 9.97]]}}, "density": {"method": "The volume that VASP's r²SCAN+rVV10 gave after the learned potential's quench.", "known_error": "It was 4% from the measured density (root mean square) in 45 oxide glasses and dense films.", "g_per_cm3": 10.3}, "thermal_conductivity": {"method": "Calculated by the harmonic theory of Allen and Feldman, in r²SCAN+rVV10 without spin, by our plane-wave PAW DFT code. That relaxed the cell's atoms again at its volume, to 0.003 eV/Å, and found its force constants by perturbation theory, at 500 eV and Γ. They were interpolated to 4×4×4 wavevectors, with the long-ranged forces of the Born charges. A mode's diffusivity sums its couplings to the others by the heat flux, and we gave that sum's delta function a Gaussian's standard deviation of 1.1 meV, which is four spacings of the lower half of the modes. The modes have Bose–Einstein statistics, and the structure is frozen at every temperature. Anharmonicity, the long free paths of sound waves, any electrons' heat and a film's interfaces are left out.", "known_error": "It usually reads low, and it failed its check on films. For about 55 bulk oxide glasses at room temperature, it gave a median 0.8 of the measured value, and 0.65 to 1.1 for eight in ten. About a quarter of those were measured as diffusivities, which we multiplied by our own heat capacities. For 19 oxide and nitride films the median was 0.8 too, but that range was 0.5 to 1.6, and it predicted the changes between one laboratory's films no better than assuming none. In–Zn and In–Ga–Zn oxides read 0.45 to 0.75, and no oxide of Hf or Zr could be checked. Other temperatures are nearly unchecked, and the cold values can be much lower still, as Si₃N₄'s was at 100 K.", "at_300_k_w_per_m_k": 0.865, "along_x_y_and_z_at_300_k_w_per_m_k": [0.846, 0.879, 0.87], "by_temperature_w_per_m_k": {"100 K": 0.426, "150 K": 0.582, "200 K": 0.706, "250 K": 0.798, "300 K": 0.865, "400 K": 0.95, "500 K": 0.997, "600 K": 1.03}}, "dielectric_response": {"method": "Perturbation theory in r²SCAN+rVV10 by our DFT code, on a shifted 2×2×2 mesh, with the ions' part from the harmonic modes at Γ. One soft mode can dominate that part in a cell.", "known_error": "These weren't themselves checked against measurements. In 356 oxide cells both constants were a median 2% above those of a method in VASP, whose static constant erred by about 25% against measured oxides. That one was 1.6 to 1.8 times too high for five of nine films with much La or Zr, and only 0.4 to 0.6 of the four highest measured constants, those of Nb₂O₅, SrTa₂O₆, LaLuO₃ and a bismuth borate.", "electronic_dielectric_constant": 6.15, "static_dielectric_constant": 27.8, "mean_born_charges_e": {"Hf": 4.92, "N": -3.36, "O": -2.76}}, "notes_on_the_results": {"remarks": ["1 of the 6 melts showed Bragg peaks at first, and ended amorphous only when cooled again, faster."]}, "run_times": ["r²SCAN+rVV10 relaxation, perturbation theory with a field and Allen–Feldman sums in our DFT code (102 atoms): 989 s on 16 vCPUs (AMD EPYC)."]}